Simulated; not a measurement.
{"formula": "Nb3PN", "space_group": "Cmcm", "property": "optical response and colour of a metal", "method": {"name": "r²SCAN", "program": "dft", "known_error": "In our tests on 21 metals, its reflectance near 633 nm missed the measured one by 4 percentage points in the median, but by 19 to 28 in copper, TiN and AuAl₂, and in an earlier test by 38 in VN."}, "notes": ["The spectrum is that of independent particles, without local fields or spin–orbit coupling. The free electrons' damping isn't calculated, but taken as 0.1 eV. The transitions between bands are smeared by 0.1 eV, and their lifetimes, which would smooth peaks and dips, are left out.", "A reflectance is a flat surface's at normal incidence, and the colour is that of its mirror reflection in daylight. They and ε are means over polarisations. The film is free-standing and has that mean ε, and the sunlight is AM1.5G. The sphere is far smaller than the wavelength, and a value for a range is a mean over photon energy.", "The lowest plasmon is taken as the first energy at which ε₁ rises through zero with an ε₂ under 2, or under 5 if that zero is sharp. The strongest peak of energy loss can lie far higher. Over 8 eV ε₁ often grazes zero, so the plasmon can be many eV wide, and another zero could have counted. Its energy hasn't been tested against measurement."], "structure": {"cell": {"a": 3.322, "b": 10.471, "c": 7.931}, "sites": [["Nb", "4c", 0, 0.0738, 0.25], ["Nb", "8f", 0, 0.3624, 0.0549], ["P", "4c", 0, 0.7505, 0.25], ["N", "4a", 0, 0, 0]], "relaxed_in": "r²SCAN", "starting_structure": "a calculated one from the Open Quantum Materials Database"}, "values": {"unscreened_plasma_energy_of_free_electrons_eV": 3.97, "least_unscreened_plasma_energy_over_polarisations_eV": 2.59, "polarisation_of_plasmon_and_onset": "along c", "lowest_plasmon_eV": 21.31, "interband_onset_eV": null, "reflectance_percent": {"450 nm": 55, "550 nm": 53, "633 nm": 58, "650 nm": 59}, "permittivity_at_633_nm": {"ε1": -3.6, "ε2": 19}, "interband_ε2": {"0.5 eV": 132, "0.75 eV": 89, "1 eV": 56, "1.25 eV": 38, "1.5 eV": 27, "2 eV": 18, "3 eV": 17, "5 eV": 8.0}, "plasmonic_quality_−ε1/ε2_at_633_nm": 0.19, "colour_CIELAB": {"L*": 79, "a*": 1, "b*": -1, "C*": 1}, "sunlight_absorbed_by_an_opaque_piece_percent": 36, "daylight_through_a_10_nm_film_percent": 22, "width_of_hyperbolic_range_eV": 0.0, "absorption_of_a_small_sphere_in_water_um2_per_um3": {"400 to 700 nm": 14, "700 to 1350 nm": 3.9}, "mean_interband_ε2_from_800_to_2500_nm": 63}, "ground_state": {"method": "r²SCAN", "program": "dft", "energy_above_hull_meV_per_atom": 48, "magnetic_order": "none"}, "notes_on_the_results": {"notes": ["The free electrons' plasma energy is 3.97 eV (4.2 along a, 2.6 along b and 4.7 along c). The plasmon is given for light polarised along c, where the crystal conducts best. That polarisation's ε₁ first rises through zero at 0.30 eV, but with an ε₂ of 218 that is too damped to count as a plasmon. The lowest zero that is sharp, or has little loss, is the plasmon at 21.31 eV.", "Up to 8 eV, the mean ε₂ of the transitions between bands has a local peak of 9.8 at 7.1 eV. For light polarised along c, the ε₂ of the transitions between bands is already over 1 at 0.3 eV, the lowest energy that is looked at, so no onset is given. A clear window, in which it stays under 1 just above the plasmon, is looked for only where the plasmon lies under 5 eV.", "At 633 nm, by axis, ε is 0.15 + 21i along a, −2.8 + 20i along b and −8.0 + 16i along c. Depending on the polarisation, it reflects 54% along a, 57% along b and 62% along c, a contrast of 8 points.", "The absorption of a small sphere of it in water has no strong, clear peak between 0.5 and 5 eV, but rises to 53 μm² per μm³ by 5 eV. The sphere's plasmon needs ε₁ near −3.5 and a small ε₂.", "From 6.37 eV to 7.05 eV, ε₁ is negative for one polarisation and positive for another, and that is the widest of several such stretches. But to count as hyperbolic it has to be larger in size than ε₂ in both, and no such range is 0.05 eV wide. Within that stretch it comes nearest at 6.48 eV, where ε is −0.50 + 9.1i along a, 0.72 + 9.0i along b and 0.88 + 9.2i along c."]}, "run_times": {"this_property": ["r²SCAN single point with independent-particle optics (10 atoms, 432 k-points, 216-point k-mesh for the optics, 126 bands, k·p interpolation between the k-points): 1.8 min on 4 vCPUs (AMD EPYC)."]}}